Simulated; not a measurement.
{"formula": "Eu2Pt3Si5", "space_group": "Ibam", "property": "relaxed structure and formation energy", "method": {"name": "r²SCAN", "program": "dft", "known_error": "On alloys and other crystals with few anions or none in our tests, it missed measured formation enthalpies by 0.05 eV per atom and volumes by 1.5% on average. Its competing phases and elements may have used one too. Put on one zero, their energies agreed within 0.13 meV per atom in nine of ten, but about one magnetic run in fifty ended in another state."}, "notes": ["A learned potential took the relaxation's first steps, and DFT finished it. No distortion of lower symmetry was looked for, except any that an order of spins or orbitals brings, so the crystal may be unstable against one.", "The values with spin–orbit coupling rest on a further run, with no atom moved and the spins started along c. All the others leave it out.", "The hull is built from a list of measured and predicted phases of these elements, in the same method. Most of those were relaxed by a learned potential and then loosely by DFT, which in a few left the potential's cell as it was.", "In our tests the cohesive energies of 22 transition metals missed by 0.4 eV per atom on average, and a compound carries its elements' errors in proportion.", "The states at the Fermi level are averaged over about 0.1 eV.", "A label such as Pt1 counts that element's sites, in the structure's order.", "The formation energy is relative to distorted bcc Eu (antiferromagnetic in r²SCAN), fcc Pt and diamond Si.", "Our list of phases has no other structure of this formula, so none was compared.", "r²SCAN puts Eu's filled 4f levels too high, which narrows the gap of a compound of divalent Eu or closes it, and its volume can be 5% too small. It also binds trivalent Eu too weakly, by about 0.6 eV for each Eu atom beyond its usual error, in our test against measurement.", "r²SCAN can choose the wrong magnetic order in a metal."], "values": {"formation_energy_eV_per_atom": -0.955, "energy_above_hull_meV_per_atom": 0, "cohesive_energy_eV_per_atom": 5.43, "band_gap_eV": 0.0, "states_at_fermi_level_per_eV_per_atom": 0.42, "unenhanced_sommerfeld_coefficient_mJ_per_K2_per_mol_of_atoms": 1.0, "density_g_per_cm3": 9.73, "volume_Å3_per_atom": 17.58, "magnetic_order": "antiferromagnetic", "kind_of_order_is_decided_in_this_method": true, "net_moment_μB_per_formula_unit": 0.0, "formation_energy_with_spin_orbit_eV_per_atom": -0.953, "band_gap_with_spin_orbit_eV": 0.0, "states_at_fermi_level_with_spin_orbit_per_eV_per_atom": 0.56, "dimensions_of_bonding": 3, "is_polar": false, "nearest_neighbours_Å": {"Pt–Si": 2.41, "Eu–Si": 3.04}, "neighbours": {"Eu": "10 Si at 3.04 to 3.29 Å and 7 Pt at 3.14 to 3.46 Å", "Pt1": "6 Si (4 at 2.49 and 2 at 2.67 Å), 2 Pt at 3.01 Å and 4 Eu at 3.42 Å", "Pt2": "5 Si (1 at 2.41, 2 at 2.45 and 2 at 2.46 Å) and 4 Eu (1 at 3.14, 2 at 3.25 and 1 at 3.31 Å)", "Si1": "4 Pt at 2.46 Å, 4 Si (2 at 3.01 and 2 at 3.14 Å) and 4 Eu at 3.16 Å", "Si2": "3 Pt (2 at 2.45 and 1 at 2.67 Å), 2 Si at 2.53 Å and 4 Eu (2 at 3.22 and 2 at 3.29 Å) [3 more Si at 3.01 to 3.14 Å]", "Si3": "3 Pt (1 at 2.41 and 2 at 2.49 Å), 2 Si at 2.53 Å and 4 Eu (1 at 3.04, 1 at 3.13 and 2 at 3.25 Å)"}, "lowest_mixture_of_other_formulas": [{"formula": "EuPt2Si2", "space_group": "P4/nmm", "share_of_atoms": 0.5, "formation_energy_eV_per_atom": -1.07, "structure_is_by_analogy": true}, {"formula": "EuPtSi3", "space_group": "I4mm", "share_of_atoms": 0.5, "formation_energy_eV_per_atom": -0.774, "structure_is_by_analogy": true}], "energy_above_that_mixture_meV_per_atom": -33}, "measured": ["Measured at an unlisted temperature: a = 10.007 Å, b = 11.666 Å and c = 6.001 Å (Sarkar et al., Journal of Solid State Chemistry, 2015; COD 1562017). The relaxed volume is 0.4% larger. In the measured cell, the relaxed fractional coordinates put every atom within 0.03 Å of its measured place.", "The measured Néel temperature is 19 K, by magnetic susceptibility, on randomly oriented single crystals (Sarkar et al., Journal of Solid State Chemistry, 2015).", "Measured: volume 17.51 Å³/atom (293 K, diffraction)."], "structure": {"cell": {"a": 10.029, "b": 11.63, "c": 6.029}, "sites": [["Eu", "8j", 0.2326, 0.3706, 0], ["Pt", "4a", 0, 0, 0.25], ["Pt", "8j", 0.1122, 0.6359, 0], ["Si", "4b", 0.5, 0, 0.25], ["Si", "8g", 0, 0.2298, 0.25], ["Si", "8j", 0.149, 0.1114, 0]], "relaxed_in": "r²SCAN", "before_relaxation": {"source": "a measured one from the Crystallography Open Database", "space_group": "Ibam", "cell": {"a": 10.007, "b": 11.666, "c": 6.001}, "sites": [["Eu", "8j", 0.2344, 0.3708, 0], ["Pt", "4a", 0, 0, 0.25], ["Pt", "8j", 0.1121, 0.6355, 0], ["Si", "4b", 0.5, 0, 0.25], ["Si", "8g", 0, 0.2315, 0.25], ["Si", "8j", 0.147, 0.1119, 0]]}}, "notes_on_the_results": {"notes": ["The relaxed crystal is itself among the listed phases, one from the Materials Project, and the Materials Project or the COD lists a sample in its space group."]}, "run_times": {"relaxation_and_ground_state": ["r²SCAN single point (20 atoms, 32 k-points, spin-polarised): 30 s on 4 vCPUs (AMD EPYC).", "r²SCAN single point, 14 runs (spin-polarised): from 12 s (20 atoms, 96 k-points, light settings) to 1.7 min (40 atoms, 144 k-points) on 16 vCPUs (AMD EPYC), summing to 9.4 min.", "r²SCAN relaxation (20 atoms, 144 k-points, spin-polarised, 5 steps): 34 s on 16 vCPUs (AMD EPYC).", "r²SCAN single point with band energies (20 atoms, 288 k-points, bands at 122 k-points, spin-polarised): 1.9 min on 16 vCPUs (AMD EPYC).", "r²SCAN single point with density of states (20 atoms, 75 k-points, 600-point k-mesh for the density of states, spin-polarised): 70 s on 16 vCPUs (AMD EPYC).", "r²SCAN+SOC single point with density of states (20 atoms, 75 k-points, 600-point k-mesh for the density of states): 23 min on 16 vCPUs (AMD EPYC).", "Together these used 9.7 vCPU-hours."]}}